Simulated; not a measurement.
{"formula": "Dy3AgGeS7", "space_group": "P6_3", "property": "point defect", "of": {"defect": "Ag vacancy"}, "method": {"name": "DD-RSH-CAM supercell at one k-point, with the atoms held where r²SCAN left them after a search in PBEsol, and corrected for its size", "program": "VASP 6.6.1, with our DFT code for the band gap and the permittivities, and pydefect 0.10.1 for the correction"}, "notes": ["Charges from +1 to −1 were calculated, in a supercell of 48 atoms whose images lie 10.0 Å apart. There, at one mean-value k-point, away from Γ, VASP relaxed eleven defect structures with PBEsol, and then, with r²SCAN, the best at each charge that the defect held. A relaxation stops, often at its first step in the second functional, once it is predicted to gain under 4 meV more in the first or 8 meV in the second, and that gain is counted. One that runs out of steps may have up to 50 meV left. The size correction (after Kumagai and Oba) uses a static permittivity of 15.8 to 16.3 by axis.", "Only the nearest neighbours are listed, so longer bonds may be left out.", "The remaining notes are on the crystal's structure and ground state.", "Dy is calculated as trivalent, with its 4f electrons held in the core, so their moment and levels are left out. Its PAW file is pslibrary's, regenerated with an added f projector that was set by agreement with VASP.", "r²SCAN puts Cu's and Ag's filled d levels too high, so such a compound's gap is typically 0.6 to 1.1 eV too narrow, and can close."], "caution": "Some of these results are doubtful; see the notes after them.", "structure": {"cell": {"a": 9.981, "c": 5.774}, "sites": [["Ag", "2a", 0, 0, 0], ["Dy", "6c", 0.1332, 0.361, 0.3978], ["Ge", "2b", "1/3", "2/3", 0.813], ["S", "2b", "1/3", "2/3", 0.1919], ["S", "6c", 0.107, 0.275, 0.9366], ["S", "6c", 0.1016, 0.5807, 0.6514]], "relaxed_in": "r²SCAN", "starting_structure": "a guess, made by putting other elements into another crystal's structure, and relaxing or resizing it with learned potentials"}, "values": {"host_band_gap_eV": 3.15, "stable_charges": [1, 0, -1], "transition_levels": [{"charges": "+1/0", "above_valence_band_eV": 0.4, "below_conduction_band_eV": 2.76}, {"charges": "0/-1", "above_valence_band_eV": 0.83, "below_conduction_band_eV": 2.32}]}, "ground_state": {"method": "r²SCAN", "program": "our DFT code", "energy_above_hull_meV_per_atom": 10, "magnetic_order_without_4f_moments": "none"}, "notes_on_the_results": {"notes": ["VASP then ran DD-RSH-CAM on four of the defect's structures and on the perfect cell, with the atoms held. Those are the states that were stable in r²SCAN or might become so, and the hybrid hasn't tested any other charge. The valence-band top is the perfect cell's highest level, moved by r²SCAN's step from its k-point to the true top, and the gap of 3.2 eV is DD-RSH-CAM's by our DFT code. The 4f electrons of Dy are held in the core, so any band edge, level or trapping that they would bring is left out. DD-RSH-CAM's share of exact exchange falls from 100% at short range to 14% at long range, which is the inverse of the crystal's electronic permittivity, and is half way between at 0.4 Å.", "As the Fermi level rises through the gap, the defect's charge goes from +1 to 0, then −1. (+1/0) lies 0.40 eV above the valence-band top and 2.76 eV below the conduction-band bottom. (0/−1) lies 0.83 eV above the valence-band top and 2.32 eV below the conduction-band bottom.", "Counting from the valence-band top, the study from r²SCAN's energies, in HSE06's gap of 2.9 eV, has (+1/0) unsettled at 0.40 eV; (0/−1) at 0.85 eV. That puts (0/−1) 2.07 eV below HSE06's conduction-band bottom. That study's energy at a charge of 0 isn't plain r²SCAN's, whose self-interaction tends to spread a carrier. The trapped hole's energy is taken from its orbital, as calculated in the same structure without that carrier.", "At a charge of −1, its 3 nearest S (at first 2.42 Å away) move about 0.15 Å inwards, and its 2 nearest Ag (at first 2.89 Å away) move about 0.15 Å inwards. At a charge of 0, with one unpaired electron and 83% of the atoms' spin on one Ag and four S, one Ag atom nearby moves 1.2 Å, to lie between two empty sites, and then has 6 S at 2.53 to 2.87 Å. At a charge of +1, one Ag atom nearby moves 1.1 Å, to lie between two empty sites, and then has 6 S at 2.43 to 2.94 Å.", "With self-interaction taken out, the study in r²SCAN traps a hole 0.85 eV from the valence-band top, at a charge of 0. Methods can differ by half an eV or more on such a carrier, even on one structure.", "In r²SCAN another spin lay about as low at a charge of +1. The hybrid wasn't run with that spin, so such a charge may be more stable than it seems here."], "on_the_method": {"known_error": "This sort of defect wasn't checked systematically, but donors' levels deeper than 0.1 eV were 0.4 eV from measured ones on average, and anion vacancies' 0.2 eV."}}, "run_times": {"this_property": ["Our DFT code, r²SCAN DFPT permittivity and Born charges with their ground state (24 atoms, 45 k-points, 288-point k-mesh for the field's response in a reduced basis): 14 min on 16 vCPUs (Intel Xeon).", "Our DFT code, RPA@r²SCAN dielectric matrix at one q-point with its ground state (24 atoms, 2 k-points, 2,078 empty bands, 150 eV screening cutoff): 3.2 min on 16 vCPUs (Intel Xeon).", "Our DFT code, DD-RSH-CAM single point (24 atoms, 36 k-points): 2.5 min on 16 vCPUs (AMD EPYC).", "Our DFT code, DD-RSH-CAM's screened stand-in single point with band energies (24 atoms, 36 k-points, bands at 4 k-points): 8.2 min on 16 vCPUs (Intel Xeon).", "Our DFT code, r²SCAN single point (24 atoms, 36 k-points): 14 s on 4 vCPUs (AMD EPYC).", "Our DFT code, HSE06 single point with band energies (24 atoms, 36 k-points, bands at 4 k-points): 11 min on 16 vCPUs (Intel Xeon).", "Our DFT code, r²SCAN single point with band energies (24 atoms, 45 k-points, bands at 4 k-points): 22 s on 4 vCPUs (AMD EPYC).", "Our DFT code, r²SCAN DFPT Γ-point phonons, permittivity and Born charges with their ground state (24 atoms, 45 k-points, 288-point k-mesh for the field's response in a reduced basis): 26 min on 16 vCPUs (Intel Xeon).", "pydefect, finite-size charge corrections, 20 runs: 2 to 3 s each on 4 vCPUs (AMD EPYC), summing to 49 s.", "Its runs, timed or not, include those on the perfect crystal, and the semilocal search for the defect's structures."]}}